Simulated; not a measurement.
{"material": "amorphous GeO₂", "defect": "interstitial F", "method": "These results are calculated by density functional theory, in the hybrid HSE06 unless a key names another functional. The film is modelled by 6 periodic cells, with no surface, which were chosen from 11 for a low energy and a wide gap. First the learned potential PET-MAD-S 1.6 quenched them from the melt at about 60 K/ps, with springs to keep hot anions from pairing. r²SCAN then aged each by keeping whichever of over 100 local disturbances lowered it, and r²SCAN+rVV10 relaxed it to zero stress. Plain r²SCAN then relaxed its atoms once more. Each site is a random hollow of a cell. The film only relaxes about the defect, and isn't melted or annealed with it, so an impurity that was there during growth may be bonded otherwise. The search can move the defect by a bond or more, and to another place at each charge. Our plane-wave PAW DFT code relaxed each charge at fixed volume and spin, first in r²SCAN (500 eV) from distorted starts and from the neighbouring charges' structures, and then in HSE06 (450 eV) from the best of those, at the k-point (¼, ¼, ¼), with Γ too for the band edges. Spin–orbit coupling and zero-point motion are left out. Charged cells have Kumagai and Oba's correction, and vertical levels that of Gake et al., both in our own code, with the film's dielectric constants from perturbation theory in r²SCAN, at Γ in one to three of its cells.", "known_error": "In our tests, mostly on vacancies, H and main-group guests in oxides and nitrides, a site's thermodynamic level in HSE06 moved by 0.05 eV in VASP at the same structures (root mean square), by 0.2 in a cell four times as large, and by 0.2 with 60% more starts, which moved a mean of six sites by 0.1. Most hardly moved, and a few by 1 eV or more. Those starts moved HSE06's vertical levels by 0.4 eV, and formation energies in both HSE06 and r²SCAN by 0.2, apart from two sites in Si₃N₄. Where we compared them, HSE06's gaps of such cells lay from about 1.5 eV under measured ones (SiO₂ and AlN) to about 1 over (Nb₂O₅), so whether a level near an edge is in a real film's gap isn't settled.", "check_against_measurements": "In HSE06, eleven vertical levels in amorphous oxides were 0.9 eV from measured absorption, photoemission and detrapping energies (root mean square), which misses our bar of 0.6, though an absorption also has the attraction that these leave out. The error in a change was 1.2 eV, against 2.1 for predicting none. HSE06's thermodynamic levels in two silicate glasses failed against redox potentials in melts: under 80% of pairs were in order, and changes were worse than predicting none. A melt compensates each charge and these cells don't, and the errors follow the defect's charge, by about 1 eV for each unit.", "definitions": "A level is the Fermi level at which two relaxed charges are equal in energy, whatever barrier lies between them. A vertical level keeps the atoms of its first charge, and has no attraction between electron and hole. Each method's edges are its own highest filled and lowest empty levels of the same cell with nothing added. They can be tail states, and they and the film's own traps can lie on the miscoordinated atoms that a fast quench leaves. U is the level at which a charge gains an electron less that at which it loses one. It is given only at sites where every carrier is on or beside the defect, so its mean needn't be the difference of the mean levels. A carrier counts as spread if under about half of it lies in a sphere of 15 atoms' volume. So small a cell can't hold a shallow, hydrogen-like state. A state with no unpaired electron is spin-restricted. Each method has its own state of each charge, which is the lowest that it found, except that one with a spread carrier has to be 0.7 eV lower to count, and one with a carrier trapped elsewhere 0.5 eV. Charges that weren't tried can be lower, as the film itself can trap further carriers. A bond is any contact within 0.45 Å of the covalent radii's sum that no third atom bridges at over 80°. Formation energies have the Fermi level at the method's own valence edge, and exchange atoms with F₂ molecules. They leave out what the glass itself gained, where undoing the defect shows a gain.", "charges_tried": ["0", "−1"], "sites": 6, "levels": [{"charges": "0/−1", "above_valence_edge_in_hse06_ev": {"mean": 1.82, "standard_deviation": 0.23, "sites": 6}, "below_conduction_edge_in_hse06_ev": {"mean": 3.41, "standard_deviation": 0.27, "sites": 6}, "above_valence_edge_by_site_in_hse06_ev": [1.66, 1.94, 2.01, 1.51, 1.71, 2.08], "above_valence_edge_where_all_carriers_are_on_or_beside_the_defect_in_hse06_ev": {"mean": 1.72, "standard_deviation": 0.21, "sites": 4}, "above_valence_edge_in_r2scan_ev": {"mean": 0.93, "standard_deviation": 0.16, "sites": 6}, "notes_on_hse06": ["At 3 of the 6 sites the spin changes on the atoms beside the F, and hardly on the F itself.", "At 2 of the 6 sites a carrier lies mainly on the film's atoms beyond the defect's first neighbours at charge 0, in a trap that the film has anyway or that the defect made."]}], "vertical_levels": [{"from_charge": "0", "to_charge": "−1", "above_valence_edge_in_hse06_ev": {"mean": 4.23, "standard_deviation": 0.52, "sites": 4}, "below_conduction_edge_in_hse06_ev": {"mean": 0.99, "standard_deviation": 0.58, "sites": 4}, "above_valence_edge_by_site_in_hse06_ev": [3.9, null, 4.82, 3.7, 4.5, null], "notes_on_hse06": ["At 2 of the 6 sites there is no value, as a carrier lay away from the defect, the orbital nearest the gap wasn't the defect's, the changed state wasn't found on it, or a calculation failed. The mean leaves such sites out."]}], "states_in_hse06": [{"charge": "0", "sites_by_where_its_carriers_lie": {"on or beside the defect": 4, "some trapped elsewhere in the film": 2}, "sites_where_it_is_the_lowest_of_the_charges_tried_somewhere_in_the_gap": 6, "sites_by_unpaired_electrons": {"1": 6}, "sites_by_element_with_most_spin": {"O": 6}, "the_guests_spin_and_bonds_are_of": "the 4 of these sites with no carrier elsewhere", "spin_on_the_added_F_where_the_state_has_unpaired_electrons": {"mean": 0.07, "standard_deviation": 0.1, "sites": 4}, "bonds_of_the_added_F": {"Ge": {"mean_number": 1.0, "mean_length_angstrom": 1.75}}, "formation_energy_in_hse06_ev": {"mean": -0.34, "standard_deviation": 0.36, "sites": 6}, "formation_energy_in_r2scan_ev": {"mean": -0.56, "standard_deviation": 0.31, "sites": 6}}, {"charge": "−1", "sites_where_it_is_the_lowest_of_the_charges_tried_somewhere_in_the_gap": 6, "sites_by_unpaired_electrons": {"0": 6}, "bonds_of_the_added_F": {"Ge": {"mean_number": 1.0, "mean_length_angstrom": 1.77}}, "formation_energy_in_hse06_ev": {"mean": 1.48, "standard_deviation": 0.28, "sites": 6}, "formation_energy_in_r2scan_ev": {"mean": 0.36, "standard_deviation": 0.25, "sites": 6}}], "film": {"cells": 6, "atoms_in_a_cell": {"Ge": 36, "O": 72}, "atoms_of_all_its_cells_by_number_of_bonds_in_r2scan": {"Ge": {"4": 215, "5": 1}, "O": {"2": 431, "3": 1}}, "density_in_r2scan_rvv10_g_per_cm3": 3.62, "static_dielectric_constant_in_r2scan": 5.36, "electronic_dielectric_constant_in_r2scan": 2.6, "gap_in_hse06_ev": 5.22, "gap_in_r2scan_ev": 3.94, "cells_found_to_trap_one_hole_stably_with_nothing_added_in_hse06": "6 of 6", "level_of_that_hole_above_valence_edge_in_hse06_ev": {"mean": 0.5, "standard_deviation": 0.11, "sites": 6}, "cells_found_to_trap_one_electron_stably_with_nothing_added_in_hse06": "1 of 6"}, "run_times": ["a batch of r²SCAN relaxations in our DFT code, 75 runs (108 to 109 atoms): 17 to 2,379 s each on 16 vCPUs (AMD EPYC, Intel Xeon).", "a batch of r²SCAN single points in our DFT code, 6 runs (108 atoms): 11 to 20 s each on 16 vCPUs (AMD EPYC).", "a batch of HSE06 relaxations in our DFT code, 26 runs (2 to 109 atoms): 12 to 1,371 s each on 16 vCPUs (AMD EPYC).", "a batch of HSE06 single points in our DFT code, 10 runs (108 to 109 atoms): 38 to 150 s each on 16 vCPUs (AMD EPYC)."]}